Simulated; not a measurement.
{"formula": "Cu5FeO8", "space_group": "F-43m", "property": "band gap", "method": {"name": "HSE06, without phonons or spin–orbit coupling", "program": "dft", "known_error": "In our tests on 44 magnetic insulators of 3d metals, HSE06 missed the measured gap, mostly an edge of absorption, by 0.7 eV on average, and was usually too wide."}, "notes": ["Those differ slightly, which adds to the error of any difference between the runs, and can by itself fail a check.", "The least direct gap is taken within one spin.", "HSE06's band edges were sought on its k-mesh, at points where the ground state's bands lie at or near their edges, and where its own levels pointed to a narrower gap. So a place that symmetry doesn't fix is usually taken from those bands, and is only rough.", "HSE06 can hold up moments and open a false gap in a compound that is really a metal, as many with one d electron or a mixed valence are.", "Coordinates of k are in the reciprocal axes of the conventional cell.", "The remaining notes are on the crystal's structure and ground state.", "r²SCAN+U can choose the wrong magnetic order, or give one to a crystal that really has none."], "caution": "The crystal's structure or ground state is in some doubt; see the notes after the results.", "structure": {"cell": {"a": 8.253}, "sites": [["Cu", "4a", 0, 0, 0], ["Cu", "16e", 0.626, 0.626, 0.626], ["Fe", "4c", 0.25, 0.25, 0.25], ["O", "16e", 0.3821, 0.3821, 0.3821], ["O", "16e", 0.8648, 0.8648, 0.8648]], "relaxed_in": "r²SCAN+U (U = 2.5 eV on Fe)", "starting_structure": "a calculated one from the Alexandria database"}, "values": {"band_gap_eV": 0.67, "gap_type": "indirect", "valence_top_at": "Γ", "conduction_bottom_at": "near k = (0.9, 0, 0)", "least_direct_gap_eV": 0.93, "least_direct_gap_at": "near k = (0.85, 0, 0)", "sizes_of_the_largest_moments_within_atomic_spheres_μB": {"Fe": 3.8, "Cu": 1, "O": 0.56}}, "ground_state": {"method": "r²SCAN+U", "program": "dft", "energy_above_hull_meV_per_atom": 11, "band_gap_eV": 0.09, "magnetic_order": "ferrimagnetic"}, "notes_on_the_results": {"notes": ["Both edges belong to the minority spin.", "The remaining notes are on the crystal's structure and ground state.", "The Fe ions lie on a symmetry axis and, by a rough count from the net moment, may have their d level partly filled, and no run started from a Jahn–Teller distortion that alternates from ion to ion. So r²SCAN+U could have missed a gap that needs such a distortion, or an order of the orbitals or charges."]}, "run_times": {"this_property": ["HSE06 single point with band energies, 3 runs (14 atoms, 4×4×4 k-mesh, spin-polarised): from 48 s (bands at 5 k-points) to 74 s (bands at 6 k-points) on 16 vCPUs (AMD EPYC), summing to 3.2 min.", "PBEsol+U single point, 6 runs (14 atoms, 16 k-points, spin-polarised): 4 to 11 s each on 4 vCPUs (Intel Xeon), summing to 40 s.", "PBEsol+U search for the lowest filling of the orbitals (14 atoms, 16 k-points, spin-polarised, light settings): 13 s on 4 vCPUs (Intel Xeon Platinum 8375C).", "HSE06 single point with band energies (14 atoms, 4×4×4 k-mesh, bands at 4 k-points, spin-polarised): 1.8 min on 16 vCPUs (AMD EPYC).", "Together these used 83 vCPU-minutes."]}}